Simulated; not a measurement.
{"formula": "MgNiF5", "space_group": "P2_1/c", "property": "altermagnetism and spin splitting", "method": {"name": "r²SCAN+U (U = 2.4 eV on Ni)", "program": "dft", "known_error": "Its classing of a given order agreed with a second analysis for all 137 antiferromagnets in our tests, and r²SCAN overstated the largest splitting by 40% in the one metal that we set against photoemission (Yang et al., arXiv:2405.12575)."}, "notes": ["These values belong to the calculated collinear order, which may well not be the real one, and another order would have others.", "In the calculated order, spins are opposed in all of the Ni–Ni pairs at 3.72 Å and in none at 4.87 Å. The real crystal's pattern can be another.", "The remaining notes are on the crystal's structure and ground state.", "In our tests on five chlorides and bromides, the gap in r²SCAN with a U was up to 1.5 eV too narrow. We have tested no fluoride, whose gap may be several eV too narrow.", "r²SCAN+U can choose the wrong magnetic order, or give one to a crystal that really has none."], "caution": "Some of these results are doubtful; see the notes after them.", "structure": {"cell": {"a": 4.872, "b": 9.286, "c": 7.429, "beta": 110.76}, "sites": [["Mg", "4e", 0.0326, 0.0141, 0.2338], ["Ni", "4e", 0.383, 0.2427, 0.625], ["F", "4e", 0.0711, 0.1243, 0.599], ["F", "4e", 0.1407, 0.1093, 1.0094], ["F", "4e", 0.3034, 0.6436, 0.3444], ["F", "4e", 0.3353, 0.1686, 0.3623], ["F", "4e", 0.3855, 0.5997, 0.7556]], "relaxed_in": "r²SCAN+U (U = 2.4 eV on Ni)", "starting_structure": "a calculated one from the Materials Project"}, "values": {"is_altermagnet": true, "largest_spin_moment_within_a_sphere_μB": 0.91, "wave_type": "d", "mean_splitting_in_the_top_1_eV_of_filled_states_eV": 0.012, "mean_splitting_in_the_bottom_1_eV_of_empty_states_eV": 0.006, "largest_splitting_in_those_filled_states_eV": 0.077, "is_clearly_below_other_sorts_of_order": false, "best_other_order_less_best_altermagnet_meV_per_magnetic_atom": 0.1}, "ground_state": {"method": "r²SCAN+U", "program": "dft", "energy_above_hull_meV_per_atom": 44, "magnetic_order": "antiferromagnetic"}, "notes_on_the_results": {"notes": ["It is an altermagnet, of d-wave type. No translation or inversion takes one spin's atoms to the other's, but a twofold screw rotation does. So the two spins' bands are split, with a sign that changes across two surfaces through Γ. Of the orders that were searched, the best that isn't an altermagnet lies within 0.5 meV per Ni of it, which is too close to rank. That compares the best order of each sort on the structure and k-points of the search's rougher runs, and so leaves out what each gains by relaxing. An order that alternates from cell to cell is no altermagnet. For each of the 7 distinct ways to double the cell, the one that is most like this order was also run, with no atom moved from this order's own relaxed structure. The lowest of those, which alternates across the (110) planes, lies within 0.5 meV per Ni of it, which is too close to rank. The energy that is given for the best other order counts the lowest of the doubled cells too.", "The splittings leave out spin–orbit coupling, and are between each band and the same band of the other spin at its k-point. A mean splitting is over a mesh of 251 k-points that is skewed to keep off the planes where symmetry allows no splitting. The largest splitting found in the top 1 eV of the filled states is 0.077 eV, between −0.82 and −0.74 eV from the valence top, at a point near k = (0.2, 0.35, −0.34). Bands are paired in order of energy, which understates a splitting where they cross. Here k is in the reciprocal axes of the conventional cell."]}, "run_times": {"this_property": ["r²SCAN+U single point with band energies (28 atoms, 120 k-points, bands at 125 k-points, spin-polarised): 51 s on 16 vCPUs (AMD EPYC).", "r²SCAN+U single point, 8 runs (spin-polarised): from 25 s (28 atoms, 96 k-points) to 1.7 min (56 atoms, 48 k-points) on 16 vCPUs (AMD EPYC), summing to 7.9 min.", "Together these used 2.3 vCPU-hours."]}}